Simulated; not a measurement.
{"formula": "CaGeSi", "space_group": "R-3m", "property": "orbital make-up of the electronic states", "method": {"name": "r²SCAN, with Löwdin's projections of the states", "program": "our DFT code", "known_error": "In our tests on 61 crystals, our DFT code and VASP agreed within 0.05 eV on a centre and 1 point on a share nine times in ten, but another choice of orbitals often changes a share by 10 to 60% of itself, and typically moves a centre by 0.1 eV, or by 0.3 for an early metal's d and 0.7 for a metal's p."}, "notes": ["Our DFT code projects the states on free atoms' orbitals, made orthogonal by Löwdin's method, and our own script averages over energy, so counts and shares are approximate.", "A shell's centre is the mean energy of the middle 80% of its filled states, over all its element's atoms, and its marks are the means around their 10% and 90% points. Its count includes its share of the bonds, so a formally empty shell has one too.", "Energies are from the Fermi level, and states are counted down to −17 eV. A shell may have gaps between its marks, so its centre is a mean and needn't be a level. Weight in a distant band can pull a mark far out, and the centre too.", "Densities of states are of both spins, and are converged to about 5%, except beside narrow peaks and in dips. Those at the Fermi level are averaged over about 0.1 eV, so beside a steep edge they take in its tail.", "The rest of the states lies in shells that aren't named, such as most elements' outer s, or in no orbital, as between the atoms. Most metals' empty p shells aren't projected on, so their neighbours' counts and shares take in part of that weight.", "The empty d shell of Ca is projected on for the shares, and not for the counts.", "The d shell of Ca is wide enough to take in part of the neighbours' states, so its weight at the Fermi level can be too high."], "values": {"filled_shells": {"Ge 4s": {"electrons_per_atom": 1.5, "centre_eV": -8.65, "lower_mark_eV": -11.4, "upper_mark_eV": -4.3}, "Ge 4p": {"electrons_per_atom": 3.1, "centre_eV": -2.99, "lower_mark_eV": -7.9, "upper_mark_eV": -1.2}, "Si 3p": {"electrons_per_atom": 3.2, "centre_eV": -3.9, "lower_mark_eV": -8.4, "upper_mark_eV": -1.4}}, "states_at_the_fermi_level_per_eV_per_atom": 0.15, "mean_states_per_eV_per_atom_in_ranges_from_the_fermi_level": {"−1.5 to 0 eV": 0.27, "−0.3 to 0 eV": 0.14, "0 to 0.3 eV": 0.16, "0 to 1.5 eV": 0.34}, "shares_at_the_fermi_level_percent": {"Ca 3d": 35, "Si 3p": 31, "Ge 4p": 10, "Ge 4s": 1, "the rest": 24}, "states_at_the_fermi_level_per_eV_per_atom_of_its_element": {"Ca 3d": 0.16, "Ge 4s": 0.003, "Ge 4p": 0.045, "Si 3p": 0.14}}, "structure": {"cell": {"a": 3.936, "c": 30.108}, "sites": [["Ca", "6c", 0, 0, 0.0793], ["Ge", "6c", 0, 0, 0.1848], ["Si", "6c", 0, 0, 0.3465]], "relaxed_in": "r²SCAN", "starting_structure": "a calculated one from the Open Quantum Materials Database"}, "ground_state": {"method": "r²SCAN", "program": "our DFT code", "energy_above_hull_meV_per_atom": 10, "magnetic_order": "none"}, "notes_on_the_results": {"notes": ["Within 1.5 eV of the Fermi level the density of states, per eV and atom and averaged over about 0.1 eV, is highest (0.64) at −1.40 eV. It stays above half of that from −2.33 to −1.02 eV, which reaches beyond those 1.5 eV. Within 1.5 eV of the Fermi level it is lowest (0.098) at −0.35 eV."]}, "run_times": {"this_property": ["Our DFT code, r²SCAN single point with density of states, 2 runs (6 atoms, 11×11×11 k-mesh, 19×19×19 k-mesh for the density of states): 22 s each on 16 vCPUs (AMD EPYC).", "Of these, the runs added for the analysis of the shells (methods run: r²SCAN) used 5.9 vCPU-minutes.", "Of these, the runs added for the analysis of the Fermi level (methods run: r²SCAN) used 5.9 vCPU-minutes.", "A calculation may also rest on runs that weren't added for it."]}}